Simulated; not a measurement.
{"formula": "C12H14N2O4S", "space_group": "Pc", "property": "Bader charges", "method": {"name": "r²SCAN+rVV10, with Bader's analysis of the density", "program": "our DFT code", "known_error": "In our tests on over 100 crystals, our DFT code's and VASP's mean charges of an element differed by 0.01 e in the median, and by about 0.3 e at most, in perchlorates, where our DFT code's match a calculation with all the electrons."}, "notes": ["Sites are numbered by element in the order of the structure's list, and are given only where an element's atoms differ by 0.05 e or more.", "A Bader charge is not an oxidation state: in a salt it's usually smaller, and in an alloy it also counts how the atoms share the space.", "Our own script averages the atoms' charges, and gives any maximum of the density on a bond between two like atoms of a non-metal or metalloid to those atoms.", "The remaining notes are on the crystal's structure and ground state.", "In a crystal of molecules, the gap in r²SCAN+rVV10 was typically 35 to 45% narrower than by G₀W₀ in our tests."], "structure": {"cell": {"a": 9.617, "b": 4.675, "c": 14.451, "beta": 107.47}, "sites": [["C", "2a", 0, -0.0248, 0], ["C", "2a", 0.054, 0.2532, 0.151], ["C", "2a", 0.2511, 0.3859, 0.6879], ["C", "2a", 0.3264, 0.1638, 0.8563], ["C", "2a", 0.3351, 0.1837, 0.7618], ["C", "2a", 0.4122, 0.0284, 0.4223], ["C", "2a", 0.4327, 0.0031, 0.7346], ["C", "2a", 0.5104, 0.2033, 0.3943], ["C", "2a", 0.5184, 0.1886, 0.2991], ["C", "2a", 0.597, 0.4133, 0.5508], ["C", "2a", 0.8697, 0.1099, 0.9257], ["C", "2a", 0.9153, 0.3267, 0.8641], ["H", "2a", 0.0743, 0.1172, 0.4642], ["H", "2a", 0.1145, 0.4959, 0.7706], ["H", "2a", 0.1605, 0.3029, 0.0536], ["H", "2a", 0.2535, 0.2991, 0.881], ["H", "2a", 0.4021, 0.0404, 0.4948], ["H", "2a", 0.4386, 0.0151, 0.6611], ["H", "2a", 0.4877, 0.4677, 0.5532], ["H", "2a", 0.5917, 0.3331, 0.2782], ["H", "2a", 0.6334, 0.2134, 0.59], ["H", "2a", 0.6736, 0.4174, 0.0836], ["H", "2a", 0.7963, 0.2138, 0.9605], ["H", "2a", 0.8043, 0.0536, 0.378], ["H", "2a", 0.8479, 0.4299, 0.2556], ["H", "2a", 0.9628, 0.1943, 0.5387], ["O", "2a", 0.0408, 0.4095, 0.8797], ["O", "2a", 0.2776, 0.4157, 0.6099], ["O", "2a", 0.6015, 0.3908, 0.453], ["O", "2a", 0.8064, 0.4238, 0.7912], ["N", "2a", 0.0824, 0.182, 0.0699], ["N", "2a", 0.141, 0.4598, 0.2088], ["S", "2a", 0.9195, 0.0963, 0.1863]], "relaxed_in": "r²SCAN+rVV10", "starting_structure": "a measured one from the Crystallography Open Database"}, "values": {"mean_charges_e": {"C": 0.43, "H": 0.17, "O": -1.22, "N": -1.31, "S": -0.08}, "charges_of_unlike_sites_e": {"C1": 0.38, "C2": 0.81, "C3": 1.43, "C4": -0.03, "C5": -0.02, "C6": -0.02, "C7": -0.02, "C8": 0.54, "C9": -0.01, "C10": 0.42, "C11": 0.0, "C12": 1.65, "H1": 0.08, "H2": 0.5, "H3": 0.52, "H4": 0.1, "H5": 0.06, "H6": 0.07, "H7": 0.07, "H8": 0.09, "H9": 0.04, "H10": 0.06, "H11": 0.08, "H12": 0.07, "H13": 0.59, "H14": 0.06, "O1": -1.26, "O2": -1.23, "O3": -1.16, "O4": -1.21}, "mean_basin_volumes_Å3": {"C": 8.9, "H": 5.7, "O": 16.3, "N": 12.8, "S": 30.2}}, "ground_state": {"method": "r²SCAN+rVV10", "program": "our DFT code", "energy_above_hull_meV_per_atom": 179, "magnetic_order": "none"}, "notes_on_the_results": {"notes": ["The remaining notes are on the crystal's structure and ground state.", "Its volume ends 7% smaller than in the measured structure from which it began. The calculation leaves out thermal and zero-point expansion."]}, "run_times": {"this_property": ["Our DFT code, r²SCAN+rVV10 single point with Bader charges (66 atoms, 60 k-points): 55 s on 16 vCPUs (AMD EPYC)."]}}